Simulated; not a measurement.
{"formula": "Ti2Pd3Ag", "space_group": "P4/mmm", "property": "relaxed structure and formation energy", "method": {"name": "r²SCAN", "program": "dft", "known_error": "On alloys and other crystals with few anions or none in our tests, it missed measured formation enthalpies by 0.05 eV per atom and volumes by 1.5% on average. Its competing phases and elements may have used any of our builds. Put on one zero, their energies agreed within 0.13 meV per atom in nine of ten, but about one magnetic run in fifty ended in another state."}, "notes": ["DFT took every step of the relaxation. No distortion of lower symmetry was looked for, except any that an order of spins or orbitals brings, so the crystal may be unstable against one.", "The hull is built from a list of measured and predicted phases of these elements, in the same method. Most of those were relaxed by a learned potential and then loosely by DFT, which in a few left the potential's cell as it was.", "In our tests the cohesive energies of 22 transition metals missed by 0.4 eV per atom on average, and a compound carries its elements' errors in proportion.", "The states at the Fermi level are averaged over about 0.1 eV.", "A label such as Pd1 counts that element's sites, in the structure's order.", "The formation energy is relative to ω-Ti (lower in r²SCAN than its usual form), fcc Pd (ferromagnetic in r²SCAN, unlike the real metal; the moments lower that metal by about 10 meV per Pd atom) and fcc Ag.", "Our list of phases has no other structure of this formula, so none was compared."], "caution": "Some of these results are doubtful; see the notes after them.", "structure": {"cell": {"a": 3.133, "c": 9.69}, "sites": [["Ti", "2g", 0, 0, 0.1697], ["Pd", "1c", 0.5, 0.5, 0], ["Pd", "2h", 0.5, 0.5, 0.3164], ["Ag", "1b", 0, 0, 0.5]], "relaxed_in": "r²SCAN", "before_relaxation": {"source": "a calculated one from the Alexandria database", "space_group": "P4/mmm", "cell": {"a": 3.134, "c": 9.905}, "sites": [["Ti", "2g", 0, 0, 0.1688], ["Pd", "1c", 0.5, 0.5, 0], ["Pd", "2h", 0.5, 0.5, 0.3147], ["Ag", "1b", 0, 0, 0.5]]}}, "values": {"formation_energy_eV_per_atom": -0.435, "energy_above_hull_meV_per_atom": 78, "cohesive_energy_eV_per_atom": 4.53, "band_gap_eV": 0.0, "states_at_fermi_level_per_eV_per_atom": 0.87, "unenhanced_sommerfeld_coefficient_mJ_per_K2_per_mol_of_atoms": 2.06, "density_g_per_cm3": 9.13, "volume_Å3_per_atom": 15.85, "magnetic_order": "none", "dimensions_of_bonding": 3, "is_polar": false, "nearest_neighbours_Å": {"Ti–Pd": 2.63, "Pd–Ag": 2.84}, "neighbours": {"Ti": "8 Pd (4 at 2.63 and 4 at 2.76 Å), 5 Ti (4 at 3.13 and 1 at 3.29 Å) and 1 Ag at 3.20 Å", "Pd1": "8 Ti at 2.76 Å and 6 Pd (2 at 3.07 and 4 at 3.13 Å)", "Pd2": "4 Ti at 2.63 Å, 4 Ag at 2.84 Å and 5 Pd (1 at 3.07 and 4 at 3.13 Å)", "Ag": "8 Pd at 2.84 Å, 4 Ag at 3.13 Å and 2 Ti at 3.20 Å"}, "lowest_mixture_of_other_formulas": [{"formula": "Ti2Pd3", "space_group": "Cmcm", "share_of_atoms": 0.833, "formation_energy_eV_per_atom": -0.616, "structure_is_from": "the Materials Project"}, {"formula": "Ag", "share_of_atoms": 0.167}], "energy_above_that_mixture_meV_per_atom": 78, "lower_form_from_a_second_start": {"space_group": "P4/mmm", "cell": {"a": 3.316, "c": 8.6}, "sites": [["Ti", "2g", 0, 0, 0.1673], ["Pd", "1c", 0.5, 0.5, 0], ["Pd", "2h", 0.5, 0.5, 0.3214], ["Ag", "1b", 0, 0, 0.5]]}}, "notes_on_the_results": {"notes": ["Started from a learned potential's guess instead, DFT relaxes the crystal into another form, with space group P4/mmm and 15.76 Å³ per atom, which is 21 meV per atom lower, and which the energy above the hull doesn't count. That form is antiferromagnetic, with moments of up to 0.63 μB within atomic spheres.", "Neighbours in that form: Ti has 8 Pd (4 at 2.69 and 4 at 2.75 Å), 1 Ag at 2.86 Å and 5 Ti (1 at 2.88 and 4 at 3.32 Å). Pd1 has 8 Ti at 2.75 Å and 2 Pd at 2.76 Å. Pd2 has 4 Ti at 2.69 Å, 2 Pd at 2.76 and 3.07 Å and 4 Ag at 2.80 Å. Ag has 8 Pd at 2.80 Å, 2 Ti at 2.86 Å and 4 Ag at 3.32 Å.", "The other values and the later notes are of the crystal, and not of that form.", "No lower state came from starting with parallel or opposed spins."]}, "run_times": {"relaxation_and_ground_state": ["The learned potential PET-MAD, first guess at the structure, which DFT may not use (6 atoms): 12 s on 4 vCPUs (AMD EPYC).", "r²SCAN single point, 25 runs: from 6 s (6 atoms, 384 k-points, light settings) to 63 s (12 atoms, 192 k-points, spin-polarised, light settings) on 4 vCPUs (Intel Xeon), summing to 11 min.", "r²SCAN single point (12 atoms, 512 k-points, spin-polarised): 21 s on 16 vCPUs (Intel Xeon).", "r²SCAN relaxation, 2 runs (spin-polarised): 15 s (6 atoms, 384 k-points, 6 steps) and 47 s (12 atoms, 512 k-points, 4 steps) on 16 vCPUs (Intel Xeon).", "r²SCAN relaxation, 3 runs (6 atoms, 5 steps): from 26 s (144 k-points, spin-polarised) to 35 s (392 k-points) on 4 vCPUs (Intel Xeon), summing to 96 s.", "r²SCAN single point, 6 runs (spin-polarised, light settings): from 64 s (12 atoms, 192 k-points) to 4.6 min (12 atoms, 200 k-points) on 4 vCPUs (Intel Xeon), summing to 14 min.", "r²SCAN single point with band energies (6 atoms, 486 k-points, bands at 234 k-points): 27 s on 4 vCPUs (Intel Xeon).", "Together these used 2.2 vCPU-hours."]}}